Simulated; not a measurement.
{"formula": "Pd10Au11Sn3", "space_group": "P4mm", "property": "Mössbauer parameters", "of": {"nucleus": "119Sn"}, "method": {"name": "r²SCAN", "program": "dft", "known_error": "In our tests its isomer shifts missed 27 measured ones by 0.12 mm/s on average, and its splittings were typically a quarter off, and too large for tin(II)."}, "notes": ["The parameters are for atoms at rest. Velocities are for the γ ray of 23.87 keV. The splitting has the sign of eQVzz, for the excited level's tabulated quadrupole moment Q of −132 mb (Stone, IAEA, INDC(NDS)-0833, 2021). A site's number counts its element's sites in the structure's order.", "The isomer shift is against CaSnO₃ or SnO₂, from the density at the nucleus by a straight line that is fitted to the measured shifts of 27 sites. How well it ranks similar crystals hasn't been tested.", "Spin–orbit coupling is left out, which can move the gradients at and beside Au and Sn. In our tests it moved some heavy elements' by next to nothing, and Bi's in Bi₂Se₃ by over half."], "values": {"sites": {"Sn1": {"isomer_shift_mm_per_s": 1.63, "quadrupole_splitting_mm_per_s": 0.15, "Vzz_1e21_V_per_m2": -1.79, "asymmetry": 0, "Vzz_axis": "along c"}, "Sn2": {"isomer_shift_mm_per_s": 1.69, "quadrupole_splitting_mm_per_s": 0.04, "Vzz_1e21_V_per_m2": -0.43, "asymmetry": 0, "Vzz_axis": "along c"}, "Sn3": {"isomer_shift_mm_per_s": 1.81, "quadrupole_splitting_mm_per_s": -0.39, "Vzz_1e21_V_per_m2": 4.71, "asymmetry": 0, "Vzz_axis": "along c"}}, "mean_isomer_shift_mm_per_s": 1.71}, "structure": {"cell": {"a": 4.041, "c": 24.557}, "sites": [["Pd", "1a", 0, 0, 0], ["Pd", "1a", 0, 0, 0.1608], ["Pd", "1a", 0, 0, 0.3216], ["Pd", "1a", 0, 0, 0.4853], ["Pd", "2c", 0.5, 0, 0.0807], ["Pd", "2c", 0.5, 0, 0.2402], ["Pd", "2c", 0.5, 0, 0.4015], ["Au", "1a", 0, 0, 0.6558], ["Au", "1a", 0, 0, 0.8305], ["Au", "1b", 0.5, 0.5, 0.0012], ["Au", "1b", 0.5, 0.5, 0.6591], ["Au", "1b", 0.5, 0.5, 0.8318], ["Au", "2c", 0.5, 0, 0.5699], ["Au", "2c", 0.5, 0, 0.7443], ["Au", "2c", 0.5, 0, 0.9176], ["Sn", "1b", 0.5, 0.5, 0.1571], ["Sn", "1b", 0.5, 0.5, 0.3184], ["Sn", "1b", 0.5, 0.5, 0.4779]], "relaxed_in": "r²SCAN", "starting_structure": "a calculated one from the Open Quantum Materials Database"}, "ground_state": {"method": "r²SCAN", "program": "dft", "energy_above_hull_meV_per_atom": 27, "magnetic_order": "none"}, "notes_on_the_results": {"notes": ["By Löwdin's projections, Sn1's valence shell holds 1.39 s and 2.50 p electrons, of which the p orbital along the axis of Vzz holds 0.85 electrons, and the two across it 0.82 each on average; Sn2's valence shell holds 1.42 s and 2.48 p electrons, of which the p orbital along the axis of Vzz holds 0.83 electrons, and the two across it 0.83 each on average; Sn3's valence shell holds 1.49 s and 2.59 p electrons, of which the p orbital along the axis of Vzz holds 0.86 electrons, and the two across it 0.86 each on average. These counts move charge from anions to cations, so they compare only between sites with like neighbours, and to about 0.03 electron. In our tests an imbalance of under 0.2 electron followed the gradient poorly. In a few test crystals an s electron was worth about +3.6 mm/s of shift, and a p electron −0.4."]}, "run_times": {"this_property": ["r²SCAN single point with electric field gradients, 2 runs (24 atoms): 59 s (242 k-points) and 78 s (484 k-points) on 16 vCPUs (Intel Xeon).", "r²SCAN single point (24 atoms, 242 k-points): 74 s on 16 vCPUs (Intel Xeon).", "Together these used 56 vCPU-minutes."]}}